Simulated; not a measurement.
{"formula": "Sr2Pd4Zn3Sn", "space_group": "P-4m2", "property": "optical response and colour of a metal", "method": {"name": "r²SCAN", "program": "dft", "known_error": "In our tests on 21 metals, its reflectance near 633 nm missed the measured one by 4 percentage points in the median, but by 19 to 28 in copper, TiN and AuAl₂, and in an earlier test by 38 in VN."}, "notes": ["The spectrum is that of independent particles, without local fields or spin–orbit coupling. The free electrons' damping isn't calculated, but taken as 0.1 eV. The transitions between bands are smeared by 0.1 eV, and their lifetimes, which would smooth peaks and dips, are left out.", "A reflectance is a flat surface's at normal incidence, and the colour is that of its mirror reflection in daylight. They and ε are means over polarisations. The film is free-standing and has that mean ε, and the sunlight is AM1.5G. The sphere is far smaller than the wavelength, and a value for a range is a mean over photon energy.", "The lowest plasmon is taken as the first energy at which ε₁ rises through zero with an ε₂ under 2, or under 5 if that zero is sharp. The strongest peak of energy loss can lie far higher. Over 8 eV ε₁ often grazes zero, so the plasmon can be many eV wide, and another zero could have counted. Its energy hasn't been tested against measurement."], "structure": {"cell": {"a": 4.381, "c": 10.668}, "sites": [["Sr", "2g", 0, 0.5, 0.237], ["Pd", "1a", 0, 0, 0], ["Pd", "1b", 0.5, 0.5, 0], ["Pd", "2g", 0, 0.5, 0.639], ["Zn", "1c", 0.5, 0.5, 0.5], ["Zn", "2g", 0, 0.5, 0.8774], ["Sn", "1d", 0, 0, 0.5]], "relaxed_in": "r²SCAN", "starting_structure": "a calculated one from the Alexandria database"}, "values": {"unscreened_plasma_energy_of_free_electrons_eV": 4.59, "least_unscreened_plasma_energy_over_polarisations_eV": 3.64, "polarisation_of_plasmon_and_onset": "across c", "lowest_plasmon_eV": 10.79, "interband_onset_eV": null, "reflectance_percent": {"450 nm": 52, "550 nm": 65, "633 nm": 66, "650 nm": 67}, "permittivity_at_633_nm": {"ε1": -9.9, "ε2": 12}, "interband_ε2": {"0.5 eV": 99, "0.75 eV": 56, "1 eV": 32, "1.25 eV": 26, "1.5 eV": 18, "2 eV": 11, "3 eV": 6.9, "5 eV": 4.7}, "plasmonic_quality_−ε1/ε2_at_633_nm": 0.84, "colour_CIELAB": {"L*": 84, "a*": -3, "b*": 11, "C*": 11}, "sunlight_absorbed_by_an_opaque_piece_percent": 31, "daylight_through_a_10_nm_film_percent": 37, "width_of_hyperbolic_range_eV": 0.0, "absorption_of_a_small_sphere_in_water_um2_per_um3": {"400 to 700 nm": 30, "700 to 1350 nm": 4.5}, "mean_interband_ε2_from_800_to_2500_nm": 42}, "ground_state": {"method": "r²SCAN", "program": "dft", "energy_above_hull_meV_per_atom": 72, "magnetic_order": "none"}, "notes_on_the_results": {"notes": ["The free electrons' plasma energy is 4.59 eV (5.0 across c and 3.6 along c). The plasmon is given for light polarised across c, where the crystal conducts best. That polarisation's ε₁ first rises through zero at 6.09 eV, but with an ε₂ of 2.8 that is too damped to count as a plasmon. With such a loss a zero counts only if its width is under a fifth of its energy, and this one's width is 2.34 eV. The lowest zero that is sharp, or has little loss, is the plasmon at 10.79 eV.", "For light polarised across c, the ε₂ of the transitions between bands is already over 1 at 0.3 eV, the lowest energy that is looked at, so no onset is given. A clear window, in which it stays under 1 just above the plasmon, is looked for only where the plasmon lies under 5 eV.", "At 633 nm, by axis, ε is −8.3 + 12i across c and −13 + 11i along c. Depending on the polarisation, it reflects 63% across c and 73% along c, a contrast of 10 points.", "The absorption of a small sphere of it in water has no strong, clear peak between 0.5 and 5 eV, but rises to 82 μm² per μm³ by 5 eV. The sphere's plasmon needs ε₁ near −3.5 and a small ε₂.", "From 3.67 eV to 4.83 eV, ε₁ is negative for one polarisation and positive for another, and that is the widest of several such stretches. But to count as hyperbolic it has to be larger in size than ε₂ in both, and no such range is 0.05 eV wide. Within that stretch it comes nearest at 4.52 eV, where ε is −1.1 + 3.8i across c and 1.6 + 5.6i along c."]}, "run_times": {"this_property": ["r²SCAN single point with independent-particle optics (10 atoms, 294 k-points, 147-point k-mesh for the optics, 162 bands, k·p interpolation between the k-points): 2.0 min on 4 vCPUs (AMD EPYC)."]}}